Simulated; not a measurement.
{"property": "core-level binding energies and their shifts (XPS)", "surface": "GaN(0001), with NH₂ on three in four of the top Ga atoms and NH₃ on the rest", "species": "HCOOH (formic acid), after a reaction on the surface. It is split into CHO2 (with no bond to the surface) and H (bonded to the surface's N). Within the adsorbate 1 O–H bond opened.", "structure_from": "r²SCAN+rVV10 in our DFT code relaxed it, after a search with a learned potential. That search was for the whole adsorbate and met this product on the way, so other products may lie lower, and the barrier to it wasn't calculated. In that functional it lies at -0.88 eV from the clean slab and the free adsorbate.", "series": ["Core levels of the products of the adsorption of HCOOH on NHx-ended nitrides, changing the nitride"], "slab": "The slab was cut from the bulk crystal, with 4 bilayers, and H on three in four of the back's N atoms, which fills its bands. The lowest 2 bilayers and those H are held. The best arrangements from annealing with the learned potential PET-MAD-S were at most 0.01 eV lower in DFT. Here its cell has 60 N, 48 Ga, 38 H, 2 O and C in all, on 1.05 nm², which makes 0.95 of the added species per nm². The slab is undoped, so the field of the crystal's spontaneous polarisation isn't screened by carriers.", "definition": "A binding energy is the energy that takes one electron out of that atom's core shell, with the other electrons relaxed and the nuclei held, as in the main line of an X-ray photoelectron spectrum (XPS). It counts from the clean face's vacuum level, with the substrate's own lines held where they are on the clean face, as spectra are aligned in practice. A measured spectrum counts from the sample's Fermi level, and so lies several eV lower, so it's the distances between the lines here, the substrate's included, that compare with one. A shift is this line less the other, so that a positive one is a higher binding energy. Its initial-state part is the change in the depth of the shell's Kohn–Sham level without a hole, and its final-state part is the rest, which is negative where the hole is better screened. Satellites, multiplets and vibrations are left out.", "method": "Plane-wave PAW DFT in VASP 6.6.1, in r²SCAN, HSE06 and PBEsol, all on that one structure, with a cutoff of 450 eV, real-space projectors, Gaussian smearing of 0.05 eV, a shifted 2×2 mesh, and the Coulomb kernel cut off across the vacuum. The PAW files are N_GW, Ga_d, H, O and C. Each energy is the difference of two self-consistent total energies, with and without the hole (ΔSCF). The hole is spherical and has no spin, and the rest of the core is frozen. The runs have no spin. The electron leaves the slab. Our own classical correction turns the thin slab, with a hole in every cell, into a thick solid with one hole. It treats the hole as a charge in a layered dielectric (after Komsa and Pasquarello, Phys. Rev. Lett. 110, 095505, 2013), whose permittivity is the slab's own answer to a field in r²SCAN. With a hole the bands' fillings are held, with few or no empty bands, so VASP's warnings of too few bands and of their order are expected. The energy is minimised until a step gains under 3 meV, or for at most 16 steps (twice, if those still gain over 30), in PBEsol from the ground state's orbitals, and then in each other functional from the last one's. That aims at the state which grows out of the ground state, though where the hole pulls an empty level down, electrons can drift into it. HSE06 took one point of that mesh, plus r²SCAN's change from there to the whole mesh. Charges are Bader's, from critic2, and count the hole's own. They're only a rough guide to a shift, since a hole makes its atom's basin swell, and the border between two atoms of one element moves easily. So a species' gain of Bader electrons overstates what the hole draws from the slab, most of all where its atom is bonded to the surface. A bond here is a distance within about 0.4 Å of the sum of two covalent radii.", "scale": "The calculation gives only differences, so each functional is made to match one measured line of each element, which no shift depends on: O 1s at 539.9 eV in H2O gas (as given by Ozaki et al., 2016); C 1s at 290.84 eV in CH4 gas (as given by Wang and Chong, 2025); N 1s at 405.52 eV in NH3 gas (as given by Jana and Herbert, 2023); Ga 2p3/2 at 1116.4 eV from the Fermi level in gallium (as given by the X-Ray Data Booklet), with HSE06 made to match r²SCAN on GaMe3 gas instead. ", "known_errors": "Our lab check was on OH, water and small molecules on oxides, half of them on TiO₂. r²SCAN missed 14 measured shifts between two lines of one element in one sample by 0.30 eV on average, or 11% of their mean size (HSE06 by 0.31 eV and PBEsol by 0.29 eV), and by 1.1 at most, and had the right sign in 14 of the 14 of 0.2 eV or more. It missed 4 distances between lines of unlike elements by 0.34 eV on average, or 0.16% (HSE06 by 0.26 eV and PBEsol by 0.53 eV), and by 0.5 at most. That met our own marks. It had no case like this one, with such a species on this sort of substrate, so these values' errors may be larger. The scale of Ga is set in a metallic crystal, and carries over to other materials less well. On such scales r²SCAN's binding energies of gases were off from measurements by -0.1 to +0.1 eV for Sn, -1.2 to -0.3 eV for Ti, -1.1 to -0.3 eV for Cr, +0.3 to +0.4 eV for Fe and +0.2 to +0.9 eV for Co (at most 0.3%), and no other element was tested. A distance between such a line and another element's has that error too, and shifts between like compounds should be surer. On the molecules by which we chose the PAW files, r²SCAN's shifts differed on average from those of all-electron PySCF, whose whole core relaxes, by 0.03 eV for O (2%; 8 molecules; 0.05 eV in the final-state part alone), 0.05 eV for C (1%; 10 molecules; 0.03 eV in the final-state part alone), 0.04 eV for N (1%; 8 molecules; 0.02 eV in the final-state part alone) and 0.04 eV for Ga (2%; 4 molecules; 0.29 eV in the final-state part alone). In tests on a few insulators and semiconductors, a line moved by 0.03 eV on average and 0.16 at most with the holes twice as far apart, at the same coverage (21 holes, in PBEsol); by 0.03 eV on average and 0.10 at most with a thicker slab (9 holes, in PBEsol); by 0.01 eV on average and 0.08 at most with a finer k-mesh (15 holes, in PBEsol); by 0.03 eV on average and 0.13 at most with a cutoff of 600 eV and exact projectors (9 holes, in r²SCAN). Between our thin slabs of one compound, the distance of the substrate's own lines from each other varies by up to about 0.4 eV (0.7 in SrTiO₃). No shift of a surface species from a free molecule was checked against measurements, and such a one also has the error of the face's vacuum level. The lines are for this coverage, and include the field of the species in the other cells. In three PBEsol tests outside metals, a quarter of the coverage moved a line by 0.14 to 0.37 eV, or 14 to 27% of the species' change to the vacuum level. A line also depends on its structure: bonds 0.02 Å shorter moved one molecule's Hf 4f by 0.22 eV.", "substrate": {"about": "Its own lines are of a hole on one atom near the clean slab's middle, which is only 6 Å under its outermost atoms, moved by their initial-state shifts to the mean of that element's atoms there.", "doubt": "This polar slab has a field of its own, which tilted the inner levels by about 0.12 eV a bilayer in a PBEsol test of one ending. That lowers the top's lines against the substrate's own by roughly 0.2 eV, which isn't taken out, and can be most of a shift.", "binding_energy_eV": {"Ga 2p3/2": {"r²SCAN": 1120.94, "HSE06": 1121.0, "PBEsol": 1120.78}, "N 1s": {"r²SCAN": 400.94, "HSE06": 401.04, "PBEsol": 401.15}}, "standard_deviation_of_those_atoms'_levels_in_r²SCAN_eV": {"Ga": 0.07, "N": 0.01}, "electronic_permittivity_in_the_slab's_middle_in_r²SCAN": 5.3, "change_of_the_vacuum_level_from_the_clean_face's_in_r²SCAN_eV": 0.95}, "lines": [{"line": "O 1s", "atom": "O1", "which_is": "O in CHO2 (which has no bond to the surface), bonded to C", "atoms_like_it_with_itself": 2, "bond_lengths_ang": {"C": [1.24]}, "hydrogen_bonds": ["accepted from N, 2.24 Å from the H", "accepted from N, 1.99 Å from the H"], "height_over_the_clean_face's_outermost_heavy_atom_ang": 2.3, "binding_energy_eV": {"r²SCAN": 534.8, "HSE06": 534.74, "PBEsol": 534.93}, "shifts": [{"from": "free HCOOH's O bonded to C", "eV": {"r²SCAN": -4.08, "HSE06": -4.13, "PBEsol": -4.03}, "initial-state_part_in_r²SCAN_eV": -2.23, "final-state_part_in_r²SCAN_eV": -1.85}], "in_r²SCAN": {"bader_charge_without_and_with_the_hole_e": [-1.26, -0.7], "species'_gain_of_bader_electrons_with_the_hole": 0.12, "range_of_the_like_atoms'_initial-state_shifts_from_this_one_eV": [0.0, 0.22], "correction_for_the_hole's_images_already_included_eV": 3.72}}, {"line": "C 1s", "atom": "C2", "which_is": "C in CHO2 (which has no bond to the surface), bonded to H and 2 O", "atoms_like_it_with_itself": 1, "bond_lengths_ang": {"H": [1.11], "O": [1.24, 1.28]}, "height_over_the_clean_face's_outermost_heavy_atom_ang": 2.7, "doubt": "Its energy was slow to settle, probably as electrons drifted into a level that the hole pulls down. So every functional's value may include some or all of that transfer, and a measured line may be split, or lie higher. ", "binding_energy_eV": {"r²SCAN": 291.65, "HSE06": 291.85, "PBEsol": 291.54}, "shifts": [{"from": "free HCOOH's C bonded to H and 2 O", "eV": {"r²SCAN": -4.08, "HSE06": -4.07, "PBEsol": -4.05}, "initial-state_part_in_r²SCAN_eV": -2.27, "final-state_part_in_r²SCAN_eV": -1.81}], "in_r²SCAN": {"bader_charge_without_and_with_the_hole_e": [1.67, 0.49], "species'_gain_of_bader_electrons_with_the_hole": 0.16, "correction_for_the_hole's_images_already_included_eV": 3.74}}, {"line": "N 1s", "atom": "N3", "which_is": "surface N bonded to 3 H and Ga", "atoms_like_it_with_itself": 1, "bond_lengths_ang": {"H": [1.02, 1.04, 1.05], "Ga": [1.97]}, "hydrogen_bonds": ["donated to N, 1.86 Å from the H", "donated to N, 2.02 Å from the H", "donated to O, 1.67 Å from the H"], "height_over_the_clean_face's_outermost_heavy_atom_ang": -0.1, "binding_energy_eV": {"r²SCAN": 403.21, "HSE06": 403.27, "PBEsol": 403.12}, "shifts": [{"from": "the substrate's own line", "eV": {"r²SCAN": 2.27, "HSE06": 2.23, "PBEsol": 1.97}, "initial-state_part_in_r²SCAN_eV": 0.76, "final-state_part_in_r²SCAN_eV": 1.51}], "in_r²SCAN": {"bader_charge_without_and_with_the_hole_e": [-1.41, -1.36], "correction_for_the_hole's_images_already_included_eV": 3.25}}], "agreement_of_the_functionals": {"shifts_whose_sign_they_agree_on": 3, "shifts_whose_sign_they_disagree_on": 0, "their_mean_span": "0.14 eV, or 4% of the shifts' mean size"}, "clean_face's_top_atoms'_binding_energies_in_r²SCAN_eV": ["N bonded to 2 H and Ga, 0.0 Å deep: 401.86", "N bonded to 3 H and Ga, 0.0 Å deep: 403.77", "N bonded to 4 Ga, 2.6 Å deep: 400.93"], "structure": {"about": "In Å, with z along the outward normal. The atoms with lines are numbered, and the rest of the species and the slab's nearest atoms follow.", "cell_ang": [[11.006, 0.0, 0.0], [-5.503, 9.531, 0.0], [0.0, 0.0, 26.0]], "atoms": ["O1 0.00 0.00 0.00", "C2 -0.15 1.16 0.42", "N3 1.27 1.39 -2.36", "O -0.24 2.22 -0.29", "H -0.21 1.31 1.52", "H 2.18 1.80 -2.12", "H 1.33 0.37 -2.16", "H 0.58 1.75 -1.66", "H -1.20 2.60 -1.71", "Ga 1.03 1.50 -4.31", "H -0.96 -0.08 -1.75", "H 0.46 -1.42 -1.67", "H 1.09 3.87 -1.81", "H 3.15 -0.49 -1.91", "N -1.87 3.10 -2.32", "H 4.02 0.93 -2.03", "H 2.99 3.58 -1.95", "N 1.23 -1.48 -2.34", "N -1.80 -0.20 -2.32", "N 3.76 3.03 -2.32", "N 2.87 1.51 -4.91", "H -1.82 4.08 -2.03", "N 3.96 -0.04 -2.34", "N 0.10 -0.09 -4.88", "H -2.44 0.48 -1.93", "H -2.80 2.68 -2.12", "N 0.11 3.09 -4.88", "N 1.07 4.76 -2.30", "H 0.16 5.14 -2.01"]}, "run_times": ["the ground state of a slab in VASP, in PBEsol and then r²SCAN, with its answer to a field (149 atoms): 2,324 s on 16 vCPUs (AMD EPYC).", "the ground state of a slab in VASP, in PBEsol and then r²SCAN and then HSE06 (149 atoms): 2,690 s on 16 vCPUs (Intel Xeon).", "a core hole of a slab in VASP, in PBEsol and then r²SCAN, 3 runs (149 atoms): 618 to 889 s each on 16 vCPUs (AMD EPYC, Intel Xeon).", "a core hole of a slab in VASP, in PBEsol and then r²SCAN and then HSE06, 3 runs (149 atoms): 2,182 to 2,514 s each on 16 vCPUs (AMD EPYC)."]}